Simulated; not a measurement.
{"formula": "Ca2CoF7", "space_group": "Pnma", "property": "magnetic ground state among collinear orders", "method": {"name": "r²SCAN+U (U = 2.3 eV on Co)", "program": "dft", "known_error": "On oxides and halides with a U in our tests, it told rightly whether a magnet has a net moment or is an antiferromagnet in 158 of 184, missed measured ordered moments by 0.3 μB on average, and gave an order to 10 of 11 that really have none. Its competing phases and elements may have used any of our builds. Put on one zero, their energies agreed within 0.13 meV per atom in nine of ten, but about one magnetic run in fifty ended in another state."}, "notes": ["The moments are spins alone, and a site's is that within a sphere whose radius is about 0.4 of its atom's shortest bond.", "A label such as F1 counts that element's sites, in the structure's order.", "In our tests on five chlorides and bromides, the gap in r²SCAN with a U was up to 1.5 eV too narrow. We have tested no fluoride, whose gap may be several eV too narrow."], "caution": "Some of these results are doubtful; see the notes after them.", "values": {"magnetic_order": "antiferromagnetic", "kind_of_order_is_decided_in_this_method": true, "net_moment_μB_per_formula_unit": 0.0, "site_moments_μB": {"Co": [3.12, -3.12], "F1": [0.12, -0.12], "F2": [0.15, -0.15], "F4": [0.09, -0.09], "F5": [0.08, -0.08]}, "list_of_orders": [{"order": "spins opposed in none of the Co–Co pairs at 4.63 Å and all at 5.42 Å", "energy_meV_per_magnetic_atom": -1.6}, {"order": "the ground state's order (spins opposed in all of the Co–Co pairs at 4.63 Å and none at 5.42 Å)", "energy_meV_per_magnetic_atom": -1.6}, {"order": "spins opposed in half of the Co–Co pairs at 4.63 Å and none at 5.42 Å", "energy_meV_per_magnetic_atom": -0.9}, {"order": "spins opposed in none of the Co–Co pairs at 4.63 Å and half at 5.42 Å", "energy_meV_per_magnetic_atom": -0.9}, {"order": "parallel spins", "energy_meV_per_magnetic_atom": 0}]}, "structure": {"cell": {"a": 7.802, "b": 7.07, "c": 9.732}, "sites": [["Ca", "4c", 0.1228, 0.25, 0.2452], ["Ca", "4c", 0.3127, 0.25, 0.8958], ["Co", "4c", 0.3218, 0.25, 0.5569], ["F", "4c", 0.0462, 0.25, 0.0121], ["F", "4c", 0.1028, 0.25, 0.6263], ["F", "4c", 0.3779, 0.25, 0.1281], ["F", "8d", 0.1152, 0.5667, 0.1953], ["F", "8d", 0.2522, 0.0667, 0.4184]], "relaxed_in": "r²SCAN+U (U = 2.3 eV on Co)", "starting_structure": "a guess, made by putting other elements into another crystal's structure, and relaxing or resizing it with learned potentials"}, "ground_state": {"method": "r²SCAN+U", "program": "dft", "energy_above_hull_meV_per_atom": 16}, "notes_on_the_results": {"notes": ["By their coarse meshes of k-points, the list's energies can be several meV off.", "Spins are opposed in all of the Co–Co pairs at 4.63 Å and in none at 5.42 Å. The spins form alternating (010) layers, 3.5 Å apart.", "This is the lowest state found from 12 collinear starts. The list's distances and energies, per Co, are from rougher runs with fewer k-points, on one structure close to the final one. With the two compared states relaxed and with the full k-points, this state lies 1.6 meV per Co below parallel spins. The list leaves out further states, from +0.1 up.", "The electrons with a U may settle in several states, and this is the lowest that a search found in this cell."]}}